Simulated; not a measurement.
{"formula": "Ba(OH)Br", "space_group": "Pnma", "property": "point defect", "of": {"defect": "Yb on Ba's site"}, "method": {"name": "r²SCAN supercell at one k-point, searched from several starting structures in PBEsol, corrected for its size, and set against HSE06's band edges", "program": "VASP 6.6.1, with our DFT code for the band edges and the permittivity, and pydefect 0.10.1 for the correction", "known_error": "Levels of a 4f shell weren't checked against measurement, but in r²SCAN Eu's lay 1.1 and 2.9 eV nearer the valence band, in two crystals, than an empirical model of spectra puts them; formation energies were 0.5 eV off for Schottky and Frenkel pairs, nearly all in halides, and a like calculation of neutral oxygen vacancies was 0.8 eV off."}, "notes": ["Charges from +2 to −2 were calculated, in a supercell of 64 atoms whose images lie 11.6 Å apart. There, at one mean-value k-point, away from Γ, VASP relaxed 16 defect structures with PBEsol, and then, with r²SCAN, the best at each charge that the defect held. A relaxation stops, often at its first step in the second functional, once it is predicted to gain under 4 meV more in the first or 8 meV in the second, and that gain is counted. One that runs out of steps may have up to 50 meV left. The size correction (after Kumagai and Oba) uses a static permittivity of 7.3 to 12.3 by axis.", "An electron that might trap itself beside it wasn't sought. Only the nearest neighbours are listed, so longer bonds may be left out.", "The remaining notes are on the crystal's structure and ground state.", "The gap in r²SCAN is typically 20 to 30% too narrow, by our tests."], "caution": "Some of these results are doubtful; see the notes after them.", "structure": {"cell": {"a": 7.606, "b": 4.391, "c": 10.523}, "sites": [["Ba", "4c", 0.1966, 0.25, 0.0919], ["O", "4c", 0.3612, 0.25, 0.4624], ["H", "4c", 0.2645, 0.25, 0.4032], ["Br", "4c", 0.4654, 0.25, 0.8227]], "relaxed_in": "r²SCAN", "starting_structure": "a calculated one from the Materials Project"}, "values": {"stable_charges": null, "transition_levels": null, "formation_energy_with_fermi_level_at_valence_band_top_eV": null, "formation_energy_with_fermi_level_in_mid_gap_eV": null}, "ground_state": {"method": "r²SCAN", "program": "our DFT code", "energy_above_hull_meV_per_atom": 0, "magnetic_order": "none"}, "notes_on_the_results": {"notes": ["The band edges are HSE06's, by our DFT code, 5.7 eV apart. Aligned by the mean electrostatic potential, HSE06's valence-band top lies 0.63 eV below r²SCAN's, and its conduction-band bottom 0.12 eV above r²SCAN's, whose gap is 5.00 eV with the supercell's settings. Unless it is said below, a deep level stays put while those edges move, so its depth changes by that edge's shift.", "The defect's levels aren't settled, since at a charge of +2, +1, 0, −1 and −2 a run didn't finish or didn't settle.", "The study goes on without counting those runs of the defect, so none of the numbers below is settled. That leaves no calculated state at a charge of +2, +1 and −1, though one there may be stable. It may lie far lower, so any formation energy below may be far too high, and any charge beyond those that were calculated is a guess. The states that are counted give no level in the gap.", "At a charge of 0, it has 3 O at 2.21 to 2.29 Å, 2 H at 2.68 Å and 2 Br at 3.10 Å, where Ba had 3 O at 2.62 Å, 2 H at 2.98 Å and 5 Br at 3.50 Å (of which 3 Br are now 3.98 to 4.02 Å away), and lies 0.7 Å off the site.", "Formation energy, not settled: 1.62 eV with the Fermi level in mid-gap (1.62 eV at the valence-band top and 1.62 eV at the conduction-band bottom), under the conditions of growth that favour the defect most, with chemical potentials, counted from the elements at 0 K, of −5.72 eV for Yb and −4.73 eV for Ba, in equilibrium with H₂ gas at 1000 K and 1 bar, solid BaBr₂ from the Materials Project and solid YbO(OH) from the Materials Project.", "At a charge of +2, +1, 0, −1 and −2 at least one starting structure didn't settle, or rearranged the whole cell, and is left out. Where Yb has a partly filled d or f shell, its levels are less sure, since r²SCAN misplaces such a shell. Spin–orbit coupling is left out, though it is strong in the f shell of Yb. Not every starting structure settled in the search for a distortion that traps a hole at a charge of 0, so a lower state at a charge of +1 may have been missed."]}, "run_times": {"this_property": ["Our DFT code, r²SCAN single point (16 atoms, 36 k-points): 8 s on 4 vCPUs (AMD EPYC).", "Our DFT code, HSE06 single point (16 atoms, 20 k-points): 41 s on 16 vCPUs (AMD EPYC).", "Our DFT code, r²SCAN single point with band energies (16 atoms, 72 k-points, bands at 4 k-points): 14 s on 4 vCPUs (AMD EPYC).", "Our DFT code, r²SCAN DFPT Γ-point phonons, permittivity and Born charges with their ground state (16 atoms, 36 k-points, further k-points of its own for the field's response): 35 s on 16 vCPUs (AMD EPYC).", "pydefect, finite-size charge corrections, 9 runs: 1 to 3 s each on 4 vCPUs, summing to 18 s.", "Its runs, timed or not, include those on the perfect crystal, and any on an element, but not those behind its hull of competing phases."]}}